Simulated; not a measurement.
{"formula": "Sr2CuRuO6", "space_group": "Cm", "property": "lattice thermal conductivity", "of": {"temperature_K": 300}, "method": {"name": "the phonons' Boltzmann equation by relaxation times, with three-phonon and isotope scattering but none by spins, and wave-like tunnelling between branches, on forces from r²SCAN", "program": "The DFT code and phono3py 4.13, with our own scripts for the force constants", "known_error": "In our tests near 300 K, some in PBEsol, crystals that were too anharmonic for this method or had imaginary modes came out at 0.3 to 4 times the measured value."}, "notes": ["The crystal is taken as perfectly ordered, and any mixing of its elements on one kind of site, as in a solid solution, would usually lower the conductivity, and greatly if their masses differ widely.", "The forces are those of the antiferromagnetic state that was calculated, at 0 K. Heat that the spins carry is left out, and so is their scattering of phonons. That scattering would lower the lattice's part, above all where the spins are disordered. In our test at 300 K, MnF₂, MnO and MnTe, and NiO and Fe₂O₃ with a U, came out at 0.7 to 1.4 times their measured conductivities, but Cr₂O₃ at 3.4 times.", "An element's sites are numbered in the order in which the structure lists them.", "Wavevectors q are in the reciprocal axes of the conventional cell.", "The remaining notes are on the crystal's structure and ground state.", "r²SCAN binds monovalent Cu in oxides too weakly against divalent Cu and the metal, by about 0.1 eV for each Cu atom in our test against measurement. So it makes Cu₂O unstable against CuO and Cu, though the real one is stable.", "r²SCAN can choose the wrong magnetic order, or give one to a crystal that really has none."], "caution": "Some of these results are doubtful; see the notes after them.", "structure": {"cell": {"a": 9.551, "b": 5.498, "c": 5.587, "beta": 125.78}, "sites": [["Sr", "2a", 0, 0, 0], ["Sr", "2a", 0.4987, 0, 0.5022], ["Cu", "2a", 0.7463, 0, 0.2571], ["Ru", "2a", 0.2442, 0, 0.7478], ["O", "2a", 0.0039, 0, 0.4482], ["O", "2a", 0.5001, 0, 0.0572], ["O", "4b", 0.2272, 0.2473, 0.9711], ["O", "4b", 0.2867, 0.2447, 0.5409]], "relaxed_in": "r²SCAN", "starting_structure": "a calculated one from the Open Quantum Materials Database"}, "values": {"conductivity_W_per_m_K": null}, "ground_state": {"method": "r²SCAN", "program": "dft", "energy_above_hull_meV_per_atom": 31, "magnetic_order": "antiferromagnetic", "kind_of_order_is_decided_in_this_method": false}, "notes_on_the_results": {"notes": ["The conductivity isn't settled, since the fitted force constants give imaginary phonons, among them one of 32i cm⁻¹ at the zone-boundary point q = (1, 0, 0) (in the Brillouin zone of Cm), with 54% of its kinetic energy on O (32% on O4 and 21% on O3) and 44% on Sr (30% on Sr2 and 15% on Sr1), so the crystal may be unstable at 0 K in this method, though the error from the fit or the k-points can be as large in a soft mode.", "With the imaginary modes simply left out, phono3py gives 2.2 W/(m K) at 300 K, as a mean over directions, with principal values from 1.9 to 2.3. That is by relaxation times and tunnelling, and without four-phonon scattering. It may be far off, and counts as no value. In our test in DFT, five real crystals with modes of up to 110i cm⁻¹ came out at 0.3 to 1.9 times their measured conductivities.", "Its harmonic spectrum, by frozen waves, leaves it unsettled whether any mode is imaginary. The lowest came out at 14i cm⁻¹ at the zone-boundary point q = (1, 0, 0).", "The remaining notes are on the crystal's structure and ground state.", "The crystal's relaxation began in space group R-3 with 10 atoms in the primitive cell, and didn't keep that symmetry.", "The magnetic order is undecided, since the states that were compared may fill their orbitals differently.", "Against the structure on which the magnetic orders were first compared, the lowest one's relaxation strains the crystal by up to 1.1% and shifts atoms by up to 0.21 Å.", "Without a U, the gap in r²SCAN of a compound with moments on an open d shell can be several times too narrow.", "The ground state leaves out spin–orbit coupling, which is strong on Ru, and can change or remove the moments, and with them the order and any gap."]}, "run_times": {"this_property": ["Drawing of randomly displaced supercells: 3 s on 4 vCPUs (Intel Xeon).", "r²SCAN single point, 74 runs (spin-polarised): from 50 s (60 atoms, 3×3×3 k-mesh) to 4.2 min (100 atoms, 48 k-points) on 16 vCPUs, summing to 2.1 h.", "PBEsol+U single point, 12 runs (20 atoms, spin-polarised): from 12 s (24 k-points, light settings) to 24 s (40 k-points) on 4 vCPUs (AMD EPYC), summing to 3.6 min.", "PBEsol+U single point (20 atoms, 400 k-points, spin-polarised): 66 s on 16 vCPUs (AMD EPYC).", "PBEsol+U search for the lowest filling of the orbitals, 2 runs (20 atoms, 12 k-points, spin-polarised, light settings): 16 to 63 s each on 4 vCPUs (AMD EPYC).", "PBEsol+U relaxation, 2 runs (20 atoms, 168 k-points, spin-polarised): 76 s (3 steps) and 7.1 min (20 steps) on 16 vCPUs.", "PBEsol+U single point with band energies, 3 runs (20 atoms, 400 k-points, spin-polarised): from 86 s (bands at 15 k-points) to 2.5 min (bands at 539 k-points) on 16 vCPUs (AMD EPYC), summing to 5.5 min.", "phono3py, harmonic phonons, after a fit of force constants to given forces (10 atoms, 990 q-points): 4.1 min on 16 vCPUs (AMD EPYC).", "phono3py, phonon Boltzmann transport by relaxation times with three-phonon scattering, after a fit of force constants to given forces (10 atoms, 990 q-points): 7.0 min on 16 vCPUs (AMD EPYC).", "Together these used 40 vCPU-hours."]}}